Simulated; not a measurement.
{"step": "Si2H6* → SiH3SiH2* + H*", "covered_by": "iPr-dad*, 1 in the cell, or 0.7 a nm²", "abbreviations": {"iPr-dad": "1,4-diisopropyl-1,4-diazabutadiene, C8H16N2"}, "face": "CoSi₂(111)", "about": "Part of a network of reactions for the thermal atomic layer deposition of CoSi2 on itself. The slab was cut from the crystal at rev-vdW-DF2's lattice (a = 5.349 Å), and is 10.7 Å thick, with its lowest 50% of atoms held and Si outermost. In rev-vdW-DF2 it had the lowest surface energy of 18 endings of 9 low-index faces that aren't polar, each in its smallest cell, at chemical potentials midway between those of the film's equilibria with its two neighbouring solids. In rev-vdW-DF2's tests of this slab with Cl, CO and an adatom, a finer k-mesh than the energies' moved an energy of adsorption by up to 0.02 eV (1.6%), a wider cell (where the site was the same) by 0.01 eV (1.2%), and more held layers by 0.09 eV (7.5%), where the percentages are of those energies' mean size.", "method": "Plane-wave PAW DFT in our DFT code. rev-vdW-DF2 made the structures and vibrations, from starts that learned potentials proposed, and r²SCAN+rVV10, optB88-vdW and RPBE are single points on those structures. optB88-vdW is close kin to rev-vdW-DF2, so their agreement shows little. RPBE has no dispersion, so it binds large fragments too weakly, to the slab and to each other. A star marks what is adsorbed. Energies are electronic, with no zero-point energy unless they say so. PET-MAD ran with D3 dispersion. The slab is Co48Si96, with its lowest 72 atoms held, in a cell of 1.49 nm² by 30 Å, with a dipole correction. Its k-mesh is 2×2 shifted for structures and 3×3 shifted for energies, which are extrapolated from a Gaussian smearing of 0.2 eV. Each energy had a search for lower electronic states. rev-vdW-DF2's also tested for a magnet, and the other methods have spin only where it found one. In a bond or a structure the slab's atoms are marked (s) and the layer's (l), and z is from the slab's highest atom under the layer alone. Atoms count as bonded within 1.22 times the sum of their covalent radii plus 0.1 Å, and hollows of different stacking aren't told apart. Wavenumbers are with the slab held still, so by the reduced mass the stretch of a bond to one of its atoms is too low, by up to about half where that atom is much the lighter. The layer is held still too, so the stretch of a heavy atom's bond to one of its light atoms can be several times too low. The layer's copies are spectators, and whatever the equation names is added to them. Every structure has that same count, which stay whole on the slab but are arranged anew, and its energy is taken against the layer alone, as its own search arranged it, which needn't be the lowest way. What is added can squeeze the spectators into the rest of a small cell, which can cost more than on a wide face at this coverage. Only a metal atom that is added, bare or in a complex, may bond to spectators, and not if one of its ligands is their like. Any other bond to one counts as another species, and so as another step. Whether such a layer would form, or last at a process's temperature, isn't tested here. Each reactant and product is at its lowest found, in a cell of its own with the whole layer. But Si2H6* was sought by landing the free molecule, so a lower form may lie behind a barrier. A path may pass through such a form, and the values still count from the given one.", "the_layer_alone_in_rev-vdW-DF2": {"copies_by_their_bonds": {"N to 1 Co and 1 Si (×2)": 1}}, "search": "The learned potential PET-MAD began 18 scans and 40 guesses with the bonds half made, tried tops in 80 further arrangements of the spectators, and refined the lowest. DFT tried 3 of its lowest paths, and a lower one may exist. Moves between sites, of the spectators too, are taken to be faster than the step.", "known_errors": ["Against 15 barriers of small molecules on Ru, Rh, Ir and NiAl, derived from measurements (three are those of functionals that match molecular beams, one of them RPBE), the mean absolute error was 0.41 eV (46% of the mean size) in rev-vdW-DF2, 0.50 (55%) in r²SCAN+rVV10, 0.35 (39%) in optB88-vdW and 0.16 (18%) in RPBE. On average rev-vdW-DF2 put the 7 from the gas 0.56 eV (77%) too low, the 5 splittings on the surface 0.29 eV (31%) too low and the 3 recombinations 0.28 eV (22%) too high. In rev-vdW-DF2, 29 differences between them of over 0.2 eV (0.87 on average) were 58% off, and 86% had the right sign. So rev-vdW-DF2 missed our pass mark (0.2 eV and 25%, with differences under 50% off and 85% right in sign). RPBE met it. Trends between faces are barely tested. No measured case had a halogen, a precursor or a large ligand, or was on Mo or a silicide.", "That check is of clean faces. Among spectators only two values were checked, water's binding among O on Ru and CO's barrier to burning among O on Rh (with 0.44 of a layer, against the measured 0.5), and the mean absolute error was 0.18 eV (20% of the mean size) in rev-vdW-DF2, 0.33 (37%) in r²SCAN+rVV10, 0.18 (21%) in optB88-vdW and 0.27 (30%) in RPBE. These are too few for a pass.", "A lower arrangement may exist. A fragment that is no step's reactant has seldom had such a start.", "Of 161 random states and tops on covered faces, a search twice as long from another seed found one lower by over 0.1 eV for 29 (18%), by 1.12 eV at most, and only a higher one for 25. It found one for 1 of the 2 that had none.", "In 14 random cases with no spin in the narrower cells, VASP's r²SCAN+rVV10 gave the saddles' heights over their two ends within 0.008 eV of this program's on average (1.0% of their mean size), and 0.04 eV at worst."], "outcome": "The top is a saddle that was converged on DFT's forces, with a negative curvature along its mode. DFT relaxations from its two sides gave the structures before and after it. Those could stop at 0.05 eV/Å, so either may be a shelf and no true minimum.", "top_above_the_reactants_eV": {"covered": {"rev-vdW-DF2": 0.49, "r²SCAN+rVV10": 0.38, "optB88-vdW": 0.59, "RPBE": 0.61, "range": "0.23 eV, 44% of their mean size (0.21 eV without RPBE)"}}, "top_above_the_free_molecule_eV": {"covered": {"rev-vdW-DF2": 0.03, "r²SCAN+rVV10": -0.06, "optB88-vdW": 0.01, "RPBE": 0.82, "range": "0.88 eV, 383% of their mean size (0.09 eV without RPBE)", "signs": "differ, but only by RPBE's"}}, "top_above_the_products_eV": {"covered": {"rev-vdW-DF2": 1.55, "r²SCAN+rVV10": 1.77, "optB88-vdW": 1.45, "RPBE": 1.47, "range": "0.32 eV, 21% of their mean size (0.32 eV without RPBE)"}}, "reaction_energy_eV": {"covered": {"rev-vdW-DF2": -1.06, "r²SCAN+rVV10": -1.39, "optB88-vdW": -0.86, "RPBE": -0.86, "range": "0.53 eV, 51% of their mean size (0.53 eV without RPBE)", "signs": "agree"}, "clean": {"rev-vdW-DF2": -1.43, "r²SCAN+rVV10": -2.02, "optB88-vdW": -1.06, "RPBE": -1.11}}, "rates": {"about": "By transition-state theory, at kT/h over the highest in free energy of the top and the two sides, with no tunnelling, diffusion or count of equivalent paths. Where two fragments meet, a constant is per site, and is to be multiplied by both coverages. The adsorbate's atoms vibrate harmonically on a rigid slab, with imaginary modes and those under 50 cm⁻¹ raised to that, which understates the entropy of what is loosely bound. They leave out the layer's own vibrations and the entropy of its arrangements.", "°C": [200, 300, 400], "forward": {"rev-vdW-DF2_zero_point_change_to_the_top_eV": -0.07, "rev-vdW-DF2_prefactor_over_the_top_at_300_°C_per_s": "9.0e+11", "log10_rate_constant_per_s": {"rev-vdW-DF2": [7.4, 8.2, 8.8], "r²SCAN+rVV10": [8.6, 9.2, 9.6], "optB88-vdW": [6.4, 7.4, 8.1], "RPBE": [6.2, 7.2, 7.9], "range": [2.4, 2.0, 1.7], "range_without_RPBE": [2.2, 1.8, 1.5]}}, "backward": {"rev-vdW-DF2_zero_point_change_to_the_top_eV": -0.03, "rev-vdW-DF2_prefactor_over_the_top_at_300_°C_per_s": "1.5e+13", "log10_rate_constant_per_s": {"rev-vdW-DF2": [-3.1, -0.2, 1.8], "r²SCAN+rVV10": [-5.4, -2.2, 0.2], "optB88-vdW": [-2.0, 0.7, 2.6], "RPBE": [-2.2, 0.5, 2.4], "range": [3.4, 2.9, 2.4], "range_without_RPBE": [3.4, 2.9, 2.4]}}, "from_the_gas": {"about": "Of an ideal gas that is trapped at every collision, and then either leaves or takes this step, on 15 sites a nm². It assumes a free way to where the path begins, which may be a ready hole in the layer, so the real chance may be orders of magnitude lower.", "collisions_per_site_and_s_at_10_Pa": [10000.0, 9300.0, 8600.0], "log10_chance_per_collision_if_the_way_in_is_free": {"rev-vdW-DF2": [-3.3, -3.1, -3.0], "r²SCAN+rVV10": [-2.3, -2.3, -2.3], "optB88-vdW": [-3.1, -3.0, -2.9], "RPBE": [-11.7, -10.1, -8.9], "range": [9.4, 7.8, 6.6], "range_without_RPBE": [1.0, 0.8, 0.7]}}}, "in_rev-vdW-DF2": {"apart": {"Si2H6*": "it lies clear of the slab", "H*": "H to 1 Co and 1 Si", "SiH3SiH2*": "Si to 1 Co and 2 Si"}, "along_the_path": {"before": {"eV_against_the_top_on_the_structures_mesh": -0.47, "parting_Si1–H4_Å": 1.49, "bonded": "it lies clear of the slab"}, "top": {"eV_against_the_top_on_the_structures_mesh": 0.0, "parting_Si1–H4_Å": 1.65, "bonded": "Si to 1 Si; H to 1 Si"}, "after": {"eV_against_the_top_on_the_structures_mesh": -0.93, "parting_Si1–H4_Å": 2.61, "bonded": "Si to 1 Si; H to 1 Co and 1 Si"}}, "at_the_top": {"bonds_to_the_slab_Å": {"Si1–Si(s)": [2.81], "H4–Si(s)": [1.8]}, "own_bonds_Å": {"Si1–H2": 1.5, "Si1–H3": 1.49, "Si1–H4": 1.65, "Si1–Si5": 2.35, "Si5–H6": 1.49, "Si5–H7": 1.49, "Si5–H8": 1.5}, "bader_charge_e": -0.15, "bader_charges_e": {"Si1": 1.62, "H2": -0.63, "H3": -0.63, "H4": -0.62, "Si5": 2.05, "H6": -0.65, "H7": -0.64, "H8": -0.65}, "work_function_eV": {"the_layer_alone": 4.18, "with_it": 4.06}, "wavenumbers_cm-1": "279i 40 49 69 88 156 272 382 390 451 565 601 756 817 856 882 897 906 1145 2078 2111 2148 2151 2166", "to_the_nearest_spectators_Å": ["Si1–H(l) 3.58"], "structure_Å": "Si1 0.00 0.00 2.65; H2 -1.20 -0.51 3.40; H3 1.16 -0.91 2.90; H4 -0.52 -0.53 1.18; Si5 0.40 2.22 3.28; H6 -0.87 3.00 3.20; H7 1.45 2.84 2.42; H8 0.87 2.22 4.70; Si(s) 0.09 0.60 -0.09; H(l) -3.18 1.62 2.48"}}, "notes": ["Some of the clean face's values are from a cell of another width.", "On the clean face, the Si–H distance is already 2.05 Å in the minimum before the saddle, which is past what counts as a bond. ", "The two faces' tops are bound in unlike ways, so their difference includes a change of path.", "Where a top lies below the reactants or the products, the barrier is only the rise to the higher of those.", "In RPBE the reactant lies above the free molecule at this structure, so barriers and rates from that state mean little there."], "notes_on_the_results": {"doubts": ["SiH3SiH2* on the clean face is 0.34 eV higher in rev-vdW-DF2 in the lowest pose found with no bond past the usual limit."]}, "run_times": ["a search for a fragment's layers with the learned potential PET-MAD (274 atoms): 5,647 s on 16 vCPUs (AMD EPYC).", "anneals by molecular dynamics, and relaxations with a learned potential, and not DFT (170 atoms): 119 s on one shared H100.", "relaxations with a learned potential, and not DFT (170 atoms): 2 s on one shared H100.", "rev-vdW-DF2 relaxation of a slab in our DFT code, 5 runs (170 atoms): 358 to 687 s each on 16 vCPUs (AMD EPYC).", "rev-vdW-DF2 single point on a slab in our DFT code, with a search for lower electronic states, 4 runs (170 to 178 atoms): 105 to 1,217 s each on 16 vCPUs (AMD EPYC, Intel Xeon).", "a search for a fragment's poses with the learned potential PET-MAD (152 atoms): 424 s on 16 vCPUs (AMD EPYC).", "a search for a step's saddles with the learned potential PET-MAD, 2 runs (152 to 178 atoms): 3,228 to 4,568 s each on 16 vCPUs (AMD EPYC).", "a search for a fragment's poses among spectators with the learned potential PET-MAD (178 atoms): 1,014 s on 16 vCPUs (AMD EPYC).", "rev-vdW-DF2 search for a saddle and its ends in our DFT code, with the learned potential PET-MAD choosing the steps, 3 runs (178 atoms): 437 to 6,365 s each on 16 vCPUs (AMD EPYC, Intel Xeon).", "r²SCAN+rVV10 single point on a slab in our DFT code, with a search for lower electronic states, 2 runs (170 to 178 atoms): 313 to 332 s each on 16 vCPUs (AMD EPYC).", "optB88-vdW single point on a slab in our DFT code, with a search for lower electronic states, 2 runs (170 to 178 atoms): 135 to 367 s each on 16 vCPUs (AMD EPYC, Intel Xeon).", "RPBE single point on a slab in our DFT code, with a search for lower electronic states, 2 runs (170 to 178 atoms): 94 to 109 s each on 16 vCPUs (AMD EPYC, Intel Xeon).", "rev-vdW-DF2 force constants of an adsorbate by finite differences in our DFT code, 2 runs (178 atoms): 571 to 631 s each on 16 vCPUs (AMD EPYC)."]}